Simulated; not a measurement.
{"formula": "Li2AgZnF8", "space_group": "Cmmm", "property": "band gap", "method": {"name": "HSE06, without phonons or spin–orbit coupling", "program": "dft", "known_error": "We have no test on such magnets, and in our tests on 44 magnetic insulators of 3d metals HSE06 missed the measured gap by 0.7 eV on average."}, "notes": ["The least direct gap is taken within one spin.", "HSE06's band edges were sought on its k-mesh, at points where the ground state's bands lie at or near their edges, and where its own levels pointed to a narrower gap. So a place that symmetry doesn't fix is usually taken from those bands, and is only rough.", "Coordinates of k are in the reciprocal axes of the conventional cell.", "The remaining notes are on the crystal's structure and ground state.", "Without a U, r²SCAN can turn an insulating oxide or halide with moments into a metal.", "r²SCAN can give a metal moments that are too large, or that the real one lacks, and can choose the wrong order."], "caution": "Some of these results are doubtful; see the notes after them.", "structure": {"cell": {"a": 6.315, "b": 6.639, "c": 6.375}, "sites": [["Li", "4k", 0, 0, 0.2721], ["Ag", "2b", 0.5, 0, 0], ["Zn", "2c", 0.5, 0, 0.5], ["F", "4g", 0.1938, 0, 0], ["F", "4h", 0.2014, 0, 0.5], ["F", "8n", 0, 0.3031, 0.2477]], "relaxed_in": "r²SCAN", "starting_structure": "a calculated one from the Alexandria database"}, "values": {"band_gap_eV": 0.56, "gap_type": "between opposite spins", "valence_top_at": "near k = (0.5, 0, 0.48)", "conduction_bottom_at": "zone-boundary point k = (0, 1, 0.5)", "least_direct_gap_eV": 1.24, "least_direct_gap_at": "zone-boundary point k = (0.5, 0.5, 0.5)", "sizes_of_the_largest_moments_within_atomic_spheres_μB": {"Ag": 0.38, "F": 0.16}}, "ground_state": {"method": "r²SCAN", "program": "dft", "energy_above_hull_meV_per_atom": 28, "band_gap_eV": 0.0, "magnetic_order": "ferromagnetic", "kind_of_order_is_decided_in_this_method": false}, "notes_on_the_results": {"notes": ["The valence top is in the minority spin, and the conduction bottom in the other.", "HSE06's run for the gap ends with other moments than the ground state's: the net moment per formula unit goes from 1.48 to 1.00 μB.", "The structure was relaxed as a metal's, since r²SCAN leaves it no gap.", "The remaining notes are on the crystal's structure and ground state.", "The crystal's relaxation began in space group C2/m with 12 atoms in the primitive cell, and ended within 0.03 Å of the higher symmetry of space group Cmmm.", "The magnetic order is undecided, since the lowest states are too close to rank with confidence."]}, "run_times": {"this_property": ["HSE06 single point with band energies, 3 runs (12 atoms, 108 k-points, spin-polarised): from 45 s (bands at 7 k-points) to 56 s (bands at 6 k-points) on 16 vCPUs (Intel Xeon), summing to 2.5 min.", "PBEsol+U single point, 6 runs (12 atoms, 30 k-points, spin-polarised): 9 to 12 s each on 4 vCPUs (Intel Xeon), summing to 64 s.", "PBEsol+U search for the lowest filling of the orbitals (12 atoms, 30 k-points, spin-polarised, light settings): 15 s on 4 vCPUs (Intel Xeon).", "Together these used 46 vCPU-minutes."]}}